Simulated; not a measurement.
{"formula": "Cs3Rb2BaBr6", "space_group": "C2/m", "property": "plasma frequency and Fermi velocity", "method": {"name": "r²SCAN+rVV10", "program": "The DFT code and BoltzTraP2 26.3.1", "known_error": "In our tests on 28 metals, its plasma frequencies missed the measured ones by 13% in the median and were mostly too high, most of all in the magnets Fe and FeSn, at 1.7 and 2.6 times the measured."}, "notes": ["BoltzTraP2 interpolated the bands from 352 irreducible k-points. The sums over the Fermi surface are at 300 K, without spin–orbit coupling. The plasma frequency is Drude's, unscreened. All electrons are taken to have one mean free path λ, which isn't calculated. Correlations that make electrons heavier are left out."], "structure": {"cell": {"a": 21.67, "b": 4.877, "c": 10.04, "beta": 104.34}, "sites": [["Cs", "2a", 0, 0, 0], ["Cs", "4i", 0.3306, 0, 0.667], ["Rb", "4i", 0.3331, 0, 0.1624], ["Ba", "2c", 0, 0, 0.5], ["Br", "4i", 0.1554, 0, 0.5899], ["Br", "4i", 0.1704, 0, 0.075], ["Br", "4i", 0.4976, 0, 0.2745]], "relaxed_in": "r²SCAN+rVV10", "starting_structure": "a calculated one from the Alexandria database"}, "values": {"plasma_frequency_eV": 1.85, "rms_fermi_velocity_1e5_m_per_s": 3.89, "resistivity_times_mean_free_path_1e-16_ohm_m2": 59.6, "lowest_plasma_frequency_eV": 1.34, "highest_plasma_frequency_eV": 2.2, "resistivity_times_mean_free_path_along_best_axis_1e-16_ohm_m2": 44.9, "resistivity_times_mean_free_path_along_worst_axis_1e-16_ohm_m2": 109}, "ground_state": {"method": "r²SCAN+rVV10", "program": "dft", "energy_above_hull_meV_per_atom": 69, "magnetic_order": "none"}, "notes_on_the_results": {"notes": ["The plasma frequency is 2.20 eV along b, 1.89 along c and 1.34 normal to the bc plane, with a root mean square of 1.85. On their own k-mesh, these sums have 0.37 states per eV and atom at the Fermi level.", "The resistivity times λ is 44.9 × 10⁻¹⁶ Ω m² along b, 53.0 along c and 109 normal to the bc plane, with a harmonic mean of 59.6.", "The remaining notes are on the crystal's structure and ground state.", "The ground state's Fermi level lies about 0.6 eV above a gap of about 4.7 eV, with 1 electron between them for every 12 atoms."]}, "run_times": {"this_property": ["r²SCAN+rVV10 single point with band energies, 5 runs (12 atoms, 96 k-points): from 22 s (bands at 50 k-points) to 55 s (bands at 352 k-points) on 16 vCPUs (Intel Xeon), summing to 3.1 min.", "BoltzTraP2, band interpolation and Boltzmann transport, 3 runs (12 atoms, 3 bands): from 2 s (50 irreducible k-points) to 2 s (352 irreducible k-points) on 4 vCPUs (AMD EPYC), summing to 6 s.", "Together these used 49 vCPU-minutes."]}}